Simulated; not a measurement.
{"formula": "Cs2Cd(SeO3)2", "space_group": "R-3m", "property": "electric field gradients and quadrupole couplings", "method": {"name": "r²SCAN", "program": "dft", "known_error": "In our tests on 74 crystals, 83 quadrupole couplings of various elements lay typically 10% from the measured ones, and within 25% four times in five, though small ones can be far off."}, "notes": ["The gradients are for atoms at rest. Vzz is the tensor's principal value of largest size. A coupling is the size of eQVzz/h, for the isotope's tabulated quadrupole moment Q (Stone, IAEA, INDC(NDS)-0833, 2021).", "The remaining notes are on the crystal's structure and ground state.", "The gap in r²SCAN is typically 20 to 30% too narrow, by our tests."], "structure": {"cell": {"a": 5.837, "c": 20.978}, "sites": [["Cs", "6c", 0, 0, 0.1993], ["Cd", "3a", 0, 0, 0], ["Se", "6c", 0, 0, 0.3694], ["O", "18h", 0.1527, 0.8473, 0.5962]], "relaxed_in": "r²SCAN", "starting_structure": "a measured one from the Crystallography Open Database"}, "values": {"sites": {"Cs": {"Vzz_1e21_V_per_m2": -1.53, "asymmetry": 0.0, "isotope": "133Cs", "quadrupole_coupling_size_MHz": 0.127, "highest_NQR_line_MHz": 0.027}, "Cd": {"Vzz_1e21_V_per_m2": -0.76, "asymmetry": 0.0}, "Se": {"Vzz_1e21_V_per_m2": -33.6, "asymmetry": 0.0}, "O": {"Vzz_1e21_V_per_m2": 13.4, "asymmetry": 0.18, "Vzz_axis": "towards a neighbouring Se", "isotope": "17O", "quadrupole_coupling_size_MHz": 8.28, "highest_NQR_line_MHz": 2.47}}}, "ground_state": {"method": "r²SCAN", "program": "dft", "energy_above_hull_meV_per_atom": 0, "magnetic_order": "none"}, "notes_on_the_results": {"notes": ["By Löwdin's projections, O's p orbital along the axis of Vzz holds 1.41 electrons, and the two across it 1.79 each on average. These counts move charge from anions to cations, so they compare only between sites with like neighbours, and to about 0.03 electron. In our tests such counts followed large changes of a gradient, but not always those of about 10%."]}, "run_times": {"this_property": ["r²SCAN single point with electric field gradients (11 atoms, 196 k-points): 8 s on 4 vCPUs (AMD EPYC).", "r²SCAN single point (11 atoms, 196 k-points): 11 s on 4 vCPUs (AMD EPYC).", "Together these used 76 vCPU-seconds."]}}